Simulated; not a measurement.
{"formula": "AsTe", "space_group": "P-1", "property": "lattice thermal conductivity", "of": {"temperature_K": 600}, "method": {"name": "the phonons' Boltzmann equation with three-phonon, four-phonon and isotope scattering but none by electrons, and wave-like tunnelling between branches, on forces from r²SCAN+rVV10", "program": "The DFT code, phono3py 4.13 and FourPhonon 1.3, with our own scripts for the force constants", "known_error": "In our tests near 300 K, some in PBEsol, crystals that were too anharmonic for this method or had imaginary modes came out at 0.3 to 4 times the measured value."}, "notes": ["The supercells' electrons are smeared by 0.2 eV, which weakens any anomaly that comes from the Fermi surface.", "Wavevectors q are in the reciprocal axes of the conventional cell.", "The values leave out spin–orbit coupling."], "caution": "Some of these results are doubtful; see the notes after them.", "values": {"conductivity_W_per_m_K": null}, "structure": {"cell": {"a": 4.704, "b": 4.575, "c": 6.031, "alpha": 90.27, "beta": 77.63, "gamma": 80.3}, "sites": [["As", "2i", 0.1588, 0.1824, 0.4236], ["Te", "2i", 0.382, 0.2123, 0.7872]], "relaxed_in": "r²SCAN+rVV10", "starting_structure": "a calculated one from the Alexandria database"}, "ground_state": {"method": "r²SCAN+rVV10", "program": "dft", "energy_above_hull_meV_per_atom": 85, "magnetic_order": "none"}, "notes_on_the_results": {"notes": ["The conductivity isn't settled, since at 600 K the calculated widths of its phonons are on average 9.0% of their frequencies, and we trust this perturbation theory only up to 8%. Without four-phonon scattering, whose calculated rates are unsure once they are so high, the mean width would be 4.2%. The fitted force constants give no imaginary phonon.", "The solution itself came to 0.44 W/(m K), as a mean over directions. That and the figures below may be far off, and count as no values. In our tests, crystals that were too anharmonic mostly came out at 0.4 to 0.9 times their measured conductivities, but CuI at 4 times. The force constants were fitted to the forces in 250 randomly displaced supercells, without the long-range forces of Born charges, which need a gap.", "By direction, the solution came to 0.66 W/(m K) along a, 0.33 along b and 0.38 along c, and its principal values are 0.31, 0.33 and 0.67. The lowest lies 18° from the normal to a and c. The lowest isn't settled, since much of it is tunnelling between modes, which this method overestimates across weakly bound layers or chains. The middle principal value, 0.33, may be too high, since 21% of it is tunnelling between modes, which this method overestimates across weakly bound chains or molecules.", "In r²SCAN+rVV10 the crystal has no gap, or one of under 0.1 eV. Heat that electrons carry, which is most of a good metal's, is left out, and so is their scattering of phonons. In our test, InAs, InSb and black phosphorus, whose calculated gaps are under 0.1 eV, came within 13% of their measured conductivities. Cu, TiC and θ-TaN came within 15% of the lattice's part in published calculations that have that scattering, but W was 4 times as high. Al was about 2 to 3.5 times as high as published even without it. TiN, HfN, TaC and NbC, which were checked for their high values, were 4 to 9 times as high as published lattice parts.", "The heat capacity is 1.31 MJ/(m³ K). In displacements as large as classical thermal motion's, the cubic forces are 28% of the harmonic ones. The strongest bonds set that figure, which says little of a loosely held atom. Over all the modes, most of which carry little heat, the phonons' widths are on average 9.0% of their frequencies, and would be 4.2% without four-phonon scattering. Four-phonon collisions make 28% of the scattering of those that carry the heat.", "Half of the heat is carried by phonons below 27 cm⁻¹, and nine tenths below 68, in a spectrum that reaches 239 and whose widest gap runs from 110 to 179. Half is carried by free paths of over 5.2 nm, in modes that hold 1.4% of the heat capacity. Half is carried by phonons that are faster than 1.5 km/s, and half by those that live longer than 3.3 ps. These medians follow whichever modes still carry the heat, so more scattering can raise them.", "By frequency, in steps of 10 cm⁻¹ from zero, the shares of the heat are 12, 24, 22, 17, 8, 4, 5, 4 and 1%, with 4% above 90. By branch, counted from the lowest at each wavevector, the first 6 carry 21, 29, 32, 3, 7 and 4%, and the other 6 together 4%.", "These are the 8 modes with the largest shares of the heat on this mesh of 3,757 wavevectors, each with its number of equivalent wavevectors, its frequency, speed and lifetime, and their joint share: branch 2 at q = (0, 0, 1/13), ×2, 5 cm⁻¹, 1.6 km/s, 88 ps, 2.1%; branch 3 at q = (1/17, 0, 0), ×2, 13 cm⁻¹, 3.0 km/s, 21 ps, 1.6%; branch 3 at q = (0, 0, 1/13), ×2, 13 cm⁻¹, 2.9 km/s, 19 ps, 1.5%; branch 3 at q = (1/17, 0, 1/13), ×2, 16 cm⁻¹, 2.8 km/s, 19 ps, 1.4%; branch 2 at q = (0, 1/17, 0), ×2, 7 cm⁻¹, 1.9 km/s, 36 ps, 1.3%; branch 3 at q = (1/17, 1/17, 0), ×2, 15 cm⁻¹, 2.7 km/s, 17 ps, 1.1%; branch 3 at q = (0, 1/17, 0), ×2, 10 cm⁻¹, 2.6 km/s, 17 ps, 1.0%; branch 2 at q = (1/17, 0, 0), ×2, 8 cm⁻¹, 1.9 km/s, 31 ps, 1.0%. The modes nearest Γ also stand for the longer waves that the mesh misses, so their shares, and those of the lowest frequencies, depend on the mesh. The four-phonon rates are sampled at random, so the lifetime and share of a mode that is scattered mostly that way can be far off.", "It would be 45% higher without four-phonon scattering, the same with one isotope of each element, and 1% lower by relaxation times, which treat every collision as resisting the flow. Tunnelling between modes gives 20% of it, or 0.09 W/(m K), which is left out of the shares of the heat above. Our own correction for the longest sound waves, which phono3py's mesh samples poorly, gives 7% of the conductivity. In grains of 100 nm, whose walls scatter every phonon, it is 0.39 W/(m K), or 89% as much. That includes 0.09 W/(m K) of tunnelling, which was calculated again with the walls' scattering added to the modes' widths. Of the heat in those grains, tunnelling aside, half is carried below 29 cm⁻¹ and nine tenths below 70, and the lowest three branches carry 80%. Tunnelling isn't calculated again for the mean values without four-phonon scattering and with one isotope of each element, but is held at 0.09 W/(m K).", "By the fitted force constants, the lowest optical mode at Γ is 56 cm⁻¹, with 86% of its kinetic energy on Te and 14% on As; and the lowest mode of the waves that double the cell, at q = (1/2, 1/2, 0), is 17 cm⁻¹, with 57% of its kinetic energy on Te and 43% on As. Under 40 cm⁻¹ the fit can be off by tens of cm⁻¹, and can hide a weak instability. A mode can be low because its atoms are heavy, so these shares needn't show which atom is held most loosely.", "At 600 K its phonons are strongly damped. Heat then also shifts their frequencies, which is left out, and can change the value by a third or more.", "In its harmonic spectrum, by frozen waves, a mode at Γ or on the zone's boundary is too soft, beside the calculation's noise, to be sure of its frequency or that it's real.", "The remaining notes are on the crystal's structure and ground state.", "Another structure of this formula, one built by analogy with a form of SbTe, in space group P-3m1, whose strongest bonds, judged by their lengths, form layers, lies 48 meV per atom below the crystal.", "The ground state's bands, in r²SCAN+rVV10, touch or overlap only slightly, and that functional can close a real gap."]}, "run_times": {"this_property": ["Drawing of randomly displaced supercells: 1 s on 4 vCPUs (AMD EPYC).", "r²SCAN+rVV10 single point, 254 runs: from 6 s (16 atoms, 36 k-points) to 93 s (32 atoms, 48 k-points) on 16 vCPUs, summing to 76 min.", "phono3py and FourPhonon, phonon Boltzmann transport with three-phonon scattering and randomly sampled four-phonon processes, after a fit of force constants to given forces (4 atoms, 3,757 three-phonon q-points): 12 min on 16 vCPUs (Intel Xeon).", "Together these used 24 vCPU-hours."]}}